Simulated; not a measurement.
{"formula": "IrAsS", "space_group": "Pca2_1", "property": "band gap", "method": {"name": "HSE06, without phonons or spin–orbit coupling, but for the values that name the coupling", "program": "dft", "known_error": "In our tests on nine compounds of Pd, Pt or Ir without moments, none an oxide, fluoride or chloride, HSE06 missed the measured gap by 0.3 eV on average, either way."}, "notes": ["In our tests on eight semiconductors of Ru or Ir, HSE06's gaps were 0.3 eV wider than measured on average, and r²SCAN's were the nearer in six.", "HSE06's band edges were sought on its k-mesh, at points where the ground state's bands lie at or near their edges, and where its own levels pointed to a narrower gap. So a place that symmetry doesn't fix is usually taken from those bands, and is only rough.", "The change that spin–orbit coupling makes to the gap is from HSE06 made self-consistent with it.", "Coordinates of k are in the reciprocal axes of the conventional cell."], "structure": {"cell": {"a": 5.811, "b": 5.815, "c": 5.807}, "sites": [["Ir", "4a", 0.0015, 0.2459, 0], ["As", "4a", 0.1167, 0.6336, 0.1162], ["S", "4a", 0.1129, 0.1355, 0.3871]], "relaxed_in": "r²SCAN", "starting_structure": "a calculated one from the Open Quantum Materials Database"}, "values": {"band_gap_eV": 2.24, "gap_type": "indirect", "valence_top_at": "near k = (0.4, 0.4, 0)", "conduction_bottom_at": "Γ", "least_direct_gap_eV": 3.06, "least_direct_gap_at": "near k = (0.33, 0.33, 0)", "band_gap_with_spin_orbit_eV": 2.21, "least_direct_gap_with_spin_orbit_eV": 2.99}, "ground_state": {"method": "r²SCAN", "program": "dft", "energy_above_hull_meV_per_atom": 0, "band_gap_eV": 1.67, "band_gap_with_spin_orbit_eV": 1.63, "magnetic_order": "none"}, "run_times": {"this_property": ["HSE06 single point with band energies, 2 runs (12 atoms): 15 s (3×3×3 k-mesh, bands at 1 k-point) and 45 s (54 k-points, bands at 12 k-points) on 16 vCPUs (AMD EPYC).", "HSE06+SOC single point with band energies (12 atoms, 3×3×3 k-mesh, bands at 1 k-point): 2.2 min on 16 vCPUs (AMD EPYC).", "Together these used 52 vCPU-minutes."]}}